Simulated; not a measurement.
{"formula": "TlPbI3", "space_group": "Cmcm", "property": "the gap and the moments in a hybrid functional", "method": {"name": "a hybrid functional, starting from the crystal as relaxed in r²SCAN+rVV10", "program": "dft", "settings": {"hybrid": "PBE0"}, "run_in": "PBE0", "as_run": ["The DFT code calculated the crystal as relaxed in r²SCAN+rVV10, with no atom moved, in PBE0, which has 25% exact exchange at every range, with the rest of exchange and correlation from PBE."], "in_general": "Bands and any moments are made self-consistent in the hybrid from the ground state's magnetic order, with atoms held and without spin–orbit coupling. The less a crystal screens, the more exact exchange it needs. In our tests against 125 nonmagnetic solids' measured gaps, HSE06 was mostly nearer where PBE0 gave under 5 eV, which averaged 0.5 too wide. PBE0 was nearer above. Beyond 6.5 eV both fell short. The DFT code gives the levels and the moments, and our own scripts find the band edges among them.", "caveats": ["Spin–orbit coupling, which is left out, may narrow this gap. In our tests on 186 insulators with lead, pooled over methods from PBE and r²SCAN to hybrids and G₀W₀, it took 0.3 eV off the gap in the median, and up to 1.4."]}, "notes": ["The DFT code calculated the crystal as relaxed in r²SCAN+rVV10, with no atom moved, in PBE0, which has 25% exact exchange at every range, with the rest of exchange and correlation from PBE."], "values": {"band_gap_by_PBE0_in_eV": 3.39}, "structure": {"cell": {"a": 4.617, "b": 14.915, "c": 11.796}, "sites": [["Tl", "4c", 0, 0.2473, 0.25], ["Pb", "4a", 0, 0, 0], ["I", "4c", 0, 0.919, 0.25], ["I", "8f", 0, 0.356, 0.5583]], "relaxed_in": "r²SCAN+rVV10", "starting_structure": "a measured one from the Crystallography Open Database"}, "notes_on_the_results": {"notes": ["Band gap (PBE0): 3.39 eV, indirect, from a point near k = (0.21, 0, 0) to the zone-boundary point k = (0, 1, 0). The least direct gap is 3.43 eV, at the zone-boundary point k = (0, 1, 0). Spin–orbit coupling, which is left out, may narrow this gap. In our tests on 186 insulators with lead, pooled over methods from PBE and r²SCAN to hybrids and G₀W₀, it took 0.3 eV off the gap in the median, and up to 1.4. r²SCAN+rVV10's own gap is 2.44 eV, and direct. Here k is in the reciprocal axes of the conventional cell."]}, "run_times": {"this_calculation": ["PBE0 single point with band energies (10 atoms, 24 k-points, bands at 5 k-points): 25 s on 16 vCPUs (AMD EPYC)."]}}